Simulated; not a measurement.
{"molecule": "WSCl3", "what": "How trichlorosulfidotungsten ionises, takes up an electron and breaks into ions, in the gas", "formula": "Cl3SW", "about": "Each species is calculated as one molecule in vacuum, in its lowest form found. Molecules are chosen to fill series, and some have never been made.", "series": ["The ions of WSClₙ, in the gas", "Ions by the loss of S from WSClₙ, in the gas", "Ions by the loss of Cl from WSClₙ, in the gas"], "method": {"program": "PySCF 2.15.1, with density fitting. Our own code converges most of its orbitals, by direct minimisation, moves the atoms, and does some of its sums in a faster order.", "structures": "Relaxed in ωB97X-D3(BJ) and def2-TZVP (def2-SVP on C and H past 12 atoms), with core potentials beyond Kr, and with diffuse s and p functions for an anion. Differences of its forces gave the harmonic vibrations. Hirshfeld's charges and spins rest on spherical, spin-restricted Hartree–Fock atoms in their ground configurations, with fractional fillings.", "search": "A neutral's shapes, conformers and spins were searched with the learned potential OrbMol-v2, and then with DFT. Each ion was relaxed in its likely spins, first in def2-SVP, from the neutral's structure, from forms that the potential proposed and, with up to 8 atoms, from stretched and bent ones. It's the lowest form that any start reached, even if its bonds changed. Other isomers weren't searched for, and may lie lower.", "energies": "Differences of single points on those structures, with all electrons and scalar relativity (X2C), in x2c-TZVPPall with diffuse s, p and d functions (on H, x2c-TZVPall with a diffuse s). Each electronic state is the lowest found in ωB97X-D3(BJ), and the other methods start from it. Open shells are unrestricted, and so is a singlet where that was found to lower it. The main method is ωB97M-V, whose VV10 term is added after convergence, and B2GP-PLYP is a double hybrid. Each species has the spin that is lowest in ωB97M-V, unless all three other functionals put another lower. PBE0, and r²SCAN more so, tend to spread a hole or an extra electron too widely, which makes such ions too stable. An anion counts only if it holds its electron, in ωB97M-V and at its own structure, since the energy of one that doesn't depends on the basis.", "CCSD(T)": "On BHandHLYP's determinant of the same state, in x2c-QZVPPall with diffuse s to f functions (on H, x2c-TZVPPall with diffuse s and p). The empty orbitals are cut to the natural ones with fillings over about 10⁻⁴, and MP2 adds the rest. The valence is correlated, with the outer core of groups 1 to 12 and the filled d shell of groups 13 and 14. It isn't extrapolated to a complete basis.", "shared_terms": "Every method's value includes the same spin–orbit shift, from two-component X2C with Boettger's screening, in a split-valence basis, with 30% exact and 70% non-collinear Slater exchange, whose spin part is scaled where a transition metal's spin would otherwise change. In tests that scaling itself lowered a state by up to 0.14 eV (2% of an ionisation energy), and which states had it isn't recorded. The shift can also miss much of a degenerate level's lowering, which matters most in small radicals of heavy metals. Adiabatic values and thresholds are for 0 K, with the same unscaled zero-point energies. Vertical ones have none. An affinity is positive where the anion lies below the neutral.", "neutrals_whose_search_was_refined_in_PBE0-D3(BJ)_in_dft": ["WCl3"]}, "checks_against_measurements": ["On 24 measured vertical ionisation energies of transition metals' compounds (d⁰ and d¹⁰ halides and oxides, metallocenes and two carbonyls), ωB97M-V is off by a mean of 0.22 eV (2.3%), which passes the limit of 5% that was set beforehand, as do its trends. It had no case like this one, so this counts as unchecked.", "On 23 measured adiabatic ionisation energies of transition metals' compounds (small oxides, carbonyls, Cp compounds and three monofluorides), ωB97M-V is off by a mean of 0.22 eV (2.9%), which passes the limit of 5% that was set beforehand, as do its trends. It had no case like this one, so this counts as unchecked.", "On 36 measured adiabatic electron affinities of transition metals' compounds (mostly oxides and carbonyls, with only two halides), ωB97M-V is off by a mean of 0.20 eV (9.8%), which passes the limit of 12% that was set beforehand, as do its trends. It had no case like this one, so this counts as unchecked.", "On 14 measured vertical detachment energies (two thirds of them of metal halides' closed-shell anions), ωB97M-V is off by a mean of 0.13 eV (2.7%), but that is too few to judge. It gave no value for 1 more. Its mean signed error is -2.0%, and its largest is 0.22 eV. Its differences between related molecules are 17% off, and 5 of the 5 that are clearly not zero have the right sign. The other methods' mean errors are PBE0-D3(BJ) 11.1% on 14, r²SCAN-D4 15.0% on 14, B2GP-PLYP-D3(BJ) 5.4% on 14, CCSD(T) 1.2% on 14.", "On 16 measured thresholds of dissociative ionisation (of halomethanes, three hydrides and three carbonyls), ωB97M-V is off by a mean of 0.25 eV (2.1%), which passes the limit of 3% that was set beforehand, as do its trends. It had no case like this one, so this counts as unchecked.", "Vertical affinities and the other thresholds have no check of their own."], "check_of_the_search": "120 of these molecules, of up to 25 atoms, were drawn at random and calculated again from other starts, with twice the search. Of 63 main-group ones, 59 kept their ionisation energies and adiabatic affinity within 0.05 eV (about 0.5% of an ionisation energy), and in 1 a value changed by over 0.2 eV or only one search found the ion. Of 57 with a transition metal, 54 kept their ionisation energies and adiabatic affinity within 0.05 eV (about 0.5% of an ionisation energy), and in none a value changed by over 0.2 eV or only one search found the ion.", "check_in_a_second_code": "Psi4 1.11 repeated ωB97M-V's single points for 56 small molecules drawn at random, from its own first guess and with no search for the electronic state. Of 99 adiabatic ionisation energies and affinities, 88 agree within 0.02 eV (about 0.2% of an ionisation energy, or 1% of an affinity), and 9 differ by over 0.1 eV. In 8 of those Psi4's total energies are the higher, as they would be if it stopped in a higher state. The median difference is 0.3 meV. ", "doubts": ["Some of these results are doubtful; see the notes after them."], "ionisation": {"vertical_ionisation_energy": {"eV": {"ωB97M-V": 8.15, "PBE0-D3(BJ)": 8.0, "r²SCAN-D4": 7.81, "B2GP-PLYP-D3(BJ)": 7.69, "CCSD(T)": 7.89}, "agreement": "They agree on its sign, and span 0.46 eV (6% of ωB97M-V's).", "of_which_eV": {"spin–orbit": 0.08}}, "adiabatic_ionisation_energy": {"eV": {"ωB97M-V": 7.82, "PBE0-D3(BJ)": 7.68, "r²SCAN-D4": 7.53, "B2GP-PLYP-D3(BJ)": 7.46, "CCSD(T)": 7.66}, "agreement": "They agree on its sign, and span 0.36 eV (5% of ωB97M-V's).", "of_which_eV": {"zero-point": 0.03, "spin–orbit": 0.06}}, "the_ion's_relaxation_from_the_neutral's_structure_in_ωB97M-V_eV": -0.33, "the_orbital_that_is_emptied_in_ωB97M-V": {"percent_on": {"W 5d": 62, "Cl 3p": 28, "S 3p": 7, "beyond the free atoms' filled and partly filled shells": 4}, "rms_radius_Å": 1.7, "without_that_electron_it_is_a": "singlet"}}, "attachment": {"vertical_electron_affinity": {"eV": {"ωB97M-V": 2.32, "PBE0-D3(BJ)": 2.22, "r²SCAN-D4": 2.09, "B2GP-PLYP-D3(BJ)": 2.01, "CCSD(T)": 2.14}, "agreement": "They agree on its sign, and span 0.31 eV (13% of ωB97M-V's).", "of_which_eV": {"spin–orbit": -0.01}}, "adiabatic_electron_affinity": {"eV": {"ωB97M-V": 2.63, "PBE0-D3(BJ)": 2.47, "r²SCAN-D4": 2.35, "B2GP-PLYP-D3(BJ)": 2.31, "CCSD(T)": 2.48}, "agreement": "They agree on its sign, and span 0.32 eV (12% of ωB97M-V's).", "of_which_eV": {"zero-point": 0.02, "spin–orbit": -0.03}}, "anion's_vertical_detachment_energy": {"eV": {"ωB97M-V": 2.88, "PBE0-D3(BJ)": 2.74, "r²SCAN-D4": 2.57, "B2GP-PLYP-D3(BJ)": 2.52, "CCSD(T)": 2.65}, "agreement": "They agree on its sign, and span 0.36 eV (12% of ωB97M-V's).", "of_which_eV": {"spin–orbit": -0.1}}, "the_ion's_relaxation_from_the_neutral's_structure_in_ωB97M-V_eV": -0.3, "the_extra_electron's_orbital_in_the_relaxed_anion_in_ωB97M-V": {"percent_on": {"W 5d": 64, "Cl 3p": 19, "S 3p": 12, "beyond the free atoms' filled and partly filled shells": 4}, "rms_radius_Å": 1.8, "without_that_electron_it_is_a": "doublet"}}, "breaking": {"a_threshold_is": "The least energy that an electron has to bring, for two parts at rest in their lowest forms. An ion can appear later than that, since no barrier or rate of breaking is calculated, and attachment happens only at the molecule's resonances, which aren't calculated either. A negative threshold means that the step gives out energy. To break a bond into neutrals or an ion pair, an electron usually has to excite the molecule first, which can take several eV more than the energy given. Only the breaks that are listed were calculated, and another, such as one within a ligand or the loss of H2 or HX, may need less.", "breaks": [{"parts": [{"species": "WCl3", "name": "tungsten trichloride", "spins": {"WCl3": "quartet", "WCl3⁺": "triplet", "WCl3⁻": "quintet"}, "in_ωB97M-V_eV": {"adiabatic ionisation energy": 8.31, "adiabatic electron affinity": 1.84}}, {"species": "S", "name": "sulfur atom", "spins": {"S": "triplet", "S⁺": "quartet", "S⁻": "doublet"}, "in_ωB97M-V_eV": {"adiabatic ionisation energy": 10.38, "adiabatic electron affinity": 2.13}}], "thresholds": [{"bond dissociation energy at 0 K": "WSCl3 → WCl3 + S", "eV": {"ωB97M-V": 4.76, "PBE0-D3(BJ)": 4.9, "r²SCAN-D4": 5.17, "B2GP-PLYP-D3(BJ)": 5.26, "CCSD(T)": 4.95}, "agreement": "They agree on its sign, and span 0.50 eV (11% of ωB97M-V's).", "of_which_eV": {"zero-point": -0.05, "spin–orbit": 0.06}}, {"dissociative ionisation": "e⁻ + WSCl3 → WCl3⁺ + S + 2 e⁻", "eV": {"ωB97M-V": 13.07, "PBE0-D3(BJ)": 13.13, "r²SCAN-D4": 13.24, "B2GP-PLYP-D3(BJ)": 13.4, "CCSD(T)": 13.2}, "agreement": "They agree on its sign, and span 0.33 eV (3% of ωB97M-V's).", "of_which_eV": {"zero-point": -0.05, "spin–orbit": -0.04}, "dissociation_energy_of_WSCl3⁺_into_these_in_ωB97M-V_eV": 5.25}, {"dissociative ionisation": "e⁻ + WSCl3 → WCl3 + S⁺ + 2 e⁻", "eV": {"ωB97M-V": 15.14, "PBE0-D3(BJ)": 15.3, "r²SCAN-D4": 15.54, "B2GP-PLYP-D3(BJ)": 15.53, "CCSD(T)": 15.2}, "agreement": "They agree on its sign, and span 0.40 eV (3% of ωB97M-V's).", "of_which_eV": {"zero-point": -0.05, "spin–orbit": 0.06}, "dissociation_energy_of_WSCl3⁺_into_these_in_ωB97M-V_eV": 7.32}, {"dissociative attachment": "e⁻ + WSCl3 → WCl3⁻ + S", "eV": {"ωB97M-V": 2.91, "PBE0-D3(BJ)": 3.12, "r²SCAN-D4": 3.44, "B2GP-PLYP-D3(BJ)": 3.52, "CCSD(T)": 3.09}, "agreement": "They agree on its sign, and span 0.61 eV (21% of ωB97M-V's).", "of_which_eV": {"zero-point": -0.07, "spin–orbit": 0.06}, "dissociation_energy_of_WSCl3⁻_into_these_in_ωB97M-V_eV": 5.54}, {"dissociative attachment": "e⁻ + WSCl3 → WCl3 + S⁻", "eV": {"ωB97M-V": 2.63, "PBE0-D3(BJ)": 2.83, "r²SCAN-D4": 3.04, "B2GP-PLYP-D3(BJ)": 3.26, "CCSD(T)": 2.92}, "agreement": "They agree on its sign, and span 0.63 eV (24% of ωB97M-V's).", "of_which_eV": {"zero-point": -0.05, "spin–orbit": 0.04}, "dissociation_energy_of_WSCl3⁻_into_these_in_ωB97M-V_eV": 5.26}, {"ion pair": "e⁻ + WSCl3 → WCl3⁺ + S⁻ + e⁻", "eV": {"ωB97M-V": 10.94, "PBE0-D3(BJ)": 11.06, "r²SCAN-D4": 11.11, "B2GP-PLYP-D3(BJ)": 11.39, "CCSD(T)": 11.17}, "agreement": "They agree on its sign, and span 0.45 eV (4% of ωB97M-V's).", "of_which_eV": {"zero-point": -0.05, "spin–orbit": -0.06}}]}, {"parts": [{"species": "WSCl2", "name": "dichlorosulfidotungsten", "spins": {"WSCl2": "triplet", "WSCl2⁺": "doublet", "WSCl2⁻": "doublet"}, "in_ωB97M-V_eV": {"adiabatic ionisation energy": 8.35, "adiabatic electron affinity": 2.11}}, {"species": "Cl", "name": "chlorine atom", "spins": {"Cl": "doublet", "Cl⁺": "triplet", "Cl⁻": "singlet"}, "in_ωB97M-V_eV": {"adiabatic ionisation energy": 12.99, "adiabatic electron affinity": 3.59}}], "thresholds": [{"bond dissociation energy at 0 K": "WSCl3 → WSCl2 + Cl", "eV": {"ωB97M-V": 3.77, "PBE0-D3(BJ)": 3.83, "r²SCAN-D4": 3.95, "B2GP-PLYP-D3(BJ)": 4.0, "CCSD(T)": 3.76}, "agreement": "They agree on its sign, and span 0.24 eV (6% of ωB97M-V's).", "of_which_eV": {"zero-point": -0.04, "spin–orbit": 0.0}}, {"dissociative ionisation": "e⁻ + WSCl3 → WSCl2⁺ + Cl + 2 e⁻", "eV": {"ωB97M-V": 12.12, "PBE0-D3(BJ)": 12.12, "r²SCAN-D4": 12.12, "B2GP-PLYP-D3(BJ)": 12.13, "CCSD(T)": 12.01}, "agreement": "They agree on its sign, and span 0.12 eV (1% of ωB97M-V's).", "of_which_eV": {"zero-point": -0.03, "spin–orbit": 0.02}, "dissociation_energy_of_WSCl3⁺_into_these_in_ωB97M-V_eV": 4.3}, {"dissociative ionisation": "e⁻ + WSCl3 → WSCl2 + Cl⁺ + 2 e⁻", "eV": {"ωB97M-V": 16.76, "PBE0-D3(BJ)": 16.8, "r²SCAN-D4": 16.98, "B2GP-PLYP-D3(BJ)": 16.88, "CCSD(T)": 16.66}, "agreement": "They agree on its sign, and span 0.32 eV (2% of ωB97M-V's).", "of_which_eV": {"zero-point": -0.04, "spin–orbit": 0.02}, "dissociation_energy_of_WSCl3⁺_into_these_in_ωB97M-V_eV": 8.94}, {"dissociative attachment": "e⁻ + WSCl3 → WSCl2⁻ + Cl", "eV": {"ωB97M-V": 1.66, "PBE0-D3(BJ)": 1.92, "r²SCAN-D4": 2.05, "B2GP-PLYP-D3(BJ)": 1.96, "CCSD(T)": 1.66}, "agreement": "They agree on its sign, and span 0.39 eV (23% of ωB97M-V's).", "of_which_eV": {"zero-point": -0.05, "spin–orbit": -0.09}, "dissociation_energy_of_WSCl3⁻_into_these_in_ωB97M-V_eV": 4.29}, {"dissociative attachment": "e⁻ + WSCl3 → WSCl2 + Cl⁻", "eV": {"ωB97M-V": 0.19, "PBE0-D3(BJ)": 0.31, "r²SCAN-D4": 0.38, "B2GP-PLYP-D3(BJ)": 0.49, "CCSD(T)": 0.24}, "agreement": "They agree on its sign, and span 0.30 eV (158% of ωB97M-V's).", "of_which_eV": {"zero-point": -0.04, "spin–orbit": 0.04}, "dissociation_energy_of_WSCl3⁻_into_these_in_ωB97M-V_eV": 2.81}, {"ion pair": "e⁻ + WSCl3 → WSCl2⁺ + Cl⁻ + e⁻", "eV": {"ωB97M-V": 8.54, "PBE0-D3(BJ)": 8.6, "r²SCAN-D4": 8.55, "B2GP-PLYP-D3(BJ)": 8.62, "CCSD(T)": 8.49}, "agreement": "They agree on its sign, and span 0.13 eV (2% of ωB97M-V's).", "of_which_eV": {"zero-point": -0.03, "spin–orbit": 0.06}}]}], "notes": ["In ωB97M-V the lowest dissociative ionisation here is e⁻ + WSCl3 → WSCl2⁺ + Cl + 2 e⁻, at 12.12 eV. It's the lowest in the other methods too.", "In ωB97M-V the lowest dissociative attachment here is e⁻ + WSCl3 → WSCl2 + Cl⁻, at 0.19 eV. It's the lowest in the other methods too."]}, "structures": [{"species": "WSCl3", "spin": "doublet", "⟨S²⟩_in_ωB97M-V": 0.76, "starts_relaxed": {"by the learned potential": 16, "by DFT": 5}, "in_ωB97X-D3(BJ)": {"parts": [{"part": "W", "count": 1, "Hirshfeld_charge_e": 0.46, "Hirshfeld_spin": 0.76}, {"part": "S", "count": 1, "distances_Å": {"W–S": 2.085}, "Hirshfeld_charge_e": -0.13, "Hirshfeld_spin": 0.0}, {"part": "Cl", "count": 2, "distances_Å": {"W–Cl": 2.25}, "Hirshfeld_charge_e": -0.12, "Hirshfeld_spin": 0.1}, {"part": "Cl", "count": 1, "distances_Å": {"W–Cl": 2.238}, "Hirshfeld_charge_e": -0.09, "Hirshfeld_spin": 0.03}], "angles_degrees": {"Cl–W–Cl": [100, 112], "Cl–W–S": [108, 116]}, "zero_point_energy_eV": 0.148, "harmonic_wavenumbers_cm⁻¹": "74 77 105 126 150 416 416 428 603", "atoms_Å": "W 0.000 0.000 0.000; S -0.302 1.676 -1.204; Cl -1.324 0.193 1.809; Cl 2.118 -0.443 0.571; Cl -0.974 -1.769 -0.993"}}, {"species": "WSCl3⁺", "spin": "singlet", "spins_relaxed": ["singlet", "triplet"], "starts_relaxed": {"by the learned potential": 26, "by DFT": 10}, "in_ωB97X-D3(BJ)": {"parts": [{"part": "W", "count": 1, "Hirshfeld_charge_e": 0.62}, {"part": "S", "count": 1, "distances_Å": {"W–S": 2.052}, "Hirshfeld_charge_e": 0.11}, {"part": "Cl", "count": 3, "distances_Å": {"W–Cl": 2.18}, "Hirshfeld_charge_e": 0.09}], "angles_degrees": {"Cl–W–Cl": [111], "Cl–W–S": [107]}, "zero_point_energy_eV": 0.176, "harmonic_wavenumbers_cm⁻¹": "126 126 147 176 176 472 486 486 646", "atoms_Å": "W 0.000 0.000 0.000; S 0.781 -0.278 -1.877; Cl 0.433 -1.795 1.159; Cl 0.967 1.756 0.857; Cl -2.147 0.302 -0.224"}}, {"species": "WSCl3⁻", "spin": "triplet", "⟨S²⟩_in_ωB97M-V": 2.01, "spins_relaxed": ["singlet", "triplet"], "electronic_energies_of_other_low_spins_over_this_one_eV": {"singlet": {"ωB97M-V": 0.28, "PBE0-D3(BJ)": 0.27, "r²SCAN-D4": 0.24, "B2GP-PLYP-D3(BJ)": 0.26, "note": "This is a mixture of spins (⟨S²⟩ is 1.00 in ωB97M-V), so the pure singlet's gap may differ much. It's probably about twice as large."}}, "starts_relaxed": {"by the learned potential": 44, "by DFT": 19}, "in_ωB97X-D3(BJ)": {"parts": [{"part": "W", "count": 1, "Hirshfeld_charge_e": 0.28, "Hirshfeld_spin": 1.55}, {"part": "S", "count": 1, "distances_Å": {"W–S": 2.143}, "Hirshfeld_charge_e": -0.41, "Hirshfeld_spin": 0.09}, {"part": "Cl", "count": 2, "distances_Å": {"W–Cl": 2.324}, "Hirshfeld_charge_e": -0.28, "Hirshfeld_spin": 0.12}, {"part": "Cl", "count": 1, "distances_Å": {"W–Cl": 2.334}, "Hirshfeld_charge_e": -0.3, "Hirshfeld_spin": 0.12}], "angles_degrees": {"Cl–W–Cl": [101, 111], "Cl–W–S": [113, 116]}, "zero_point_energy_eV": 0.125, "harmonic_wavenumbers_cm⁻¹": "17 48 108 122 130 349 354 362 534", "atoms_Å": "W 0.000 0.000 0.000; S -0.172 1.805 -1.142; Cl -1.134 0.093 2.026; Cl 2.156 -0.545 0.706; Cl -0.579 -1.899 -1.208"}}], "notes_on_the_results": {"doubts": ["CCSD(T) is unsure, since its triples move it by 0.78 eV for e⁻ + WSCl3 → WCl3⁻ + S (and over 0.6 eV for 2 more thresholds).", "The singlet of WCl3⁺ lies too close to its triplet to be sure of its spin.", "The singlet of WSCl2 lies too close to its triplet to be sure of its spin.", "The methods disagree on the spin of WSCl2⁻: the quartet is lower in PBE0-D3(BJ) and r²SCAN-D4, by up to 0.14 eV. The relaxed WSCl2⁻ is taken as the doublet in every method."]}, "run_times": ["search over shapes, conformers and spins, with the learned potential OrbMol-v2, 2 runs (4 to 5 atoms): 12 to 13 s each on 4 vCPUs (AMD EPYC).", "ωB97X-D3(BJ) relaxations of a neutral species, with its vibrations, and its single points in four functionals and with spin–orbit coupling, and its ions at that structure, its Hartree–Fock orbitals and its dipole in small fields, in PySCF (5 atoms): 1,110 s on 8 vCPUs (AMD EPYC).", "CCSD(T) in a quadruple-zeta basis, in PySCF, 18 runs (4 to 5 atoms): 242 to 4,204 s each on 16 vCPUs (AMD EPYC, Intel Xeon).", "search over the ions' shapes, conformers and spins, with the learned potential OrbMol-v2, 3 runs (4 to 5 atoms): 22 to 28 s each on 4 vCPUs (AMD EPYC).", "ωB97X-D3(BJ) relaxations of a cation, with its vibrations, and its single points in four functionals and with spin–orbit coupling, in PySCF (5 atoms): 589 s on 8 vCPUs (AMD EPYC).", "ωB97X-D3(BJ) relaxations of an anion, with its vibrations, and its single points in four functionals and with spin–orbit coupling, in PySCF (5 atoms): 1,277 s on 8 vCPUs (AMD EPYC).", "ωB97X-D3(BJ) relaxations of a neutral species, with its vibrations, and its single points in four functionals and with spin–orbit coupling, and its ions at that structure, its Hartree–Fock orbitals and its dipole in small fields, in PySCF, 4 runs (1 to 4 atoms): 20 to 1,191 s each on 4 vCPUs (AMD EPYC).", "ωB97X-D3(BJ) relaxations of a cation, with its vibrations, and its single points in four functionals and with spin–orbit coupling, in PySCF, 4 runs (1 to 4 atoms): 10 to 1,649 s each on 4 vCPUs (AMD EPYC, Intel Xeon).", "ωB97X-D3(BJ) relaxations of an anion, with its vibrations, and its single points in four functionals and with spin–orbit coupling, in PySCF, 4 runs (1 to 4 atoms): 13 to 2,433 s each on 4 vCPUs (AMD EPYC, Intel Xeon).", "CCSD(T) in a quadruple-zeta basis, in PySCF, 6 runs (1 atoms): 6 to 10 s each on 4 vCPUs (AMD EPYC)."]}